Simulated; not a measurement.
{"subject": "a clean grain boundary", "material": "Re (hcp)", "boundary": "(30-34)[1-210] symmetric tilt boundary", "method": "Plane-wave PAW DFT in our DFT code, at 0 K, without vibrations or spin–orbit coupling. The cell is a periodic bicrystal of 84 atoms, with two equivalent boundaries about 14 Å apart. r²SCAN relaxed its atoms (to 0.01 eV/Å, from a shaken start in place of the program's test for saddles) and its third vector, with the other two held at r²SCAN's bulk lattice. The boundary's energy is the bicrystal's excess over the perfect crystal, on the same k-points in the plane. The work of separation is the energy to part one boundary into two faces in the same repeat, so it has no plastic work and no larger reconstruction. The faces are as the cut leaves them, and may keep part of the boundary. r²SCAN relaxed the faces on a coarser mesh, and their energy is on the bicrystal's. The values in PBEsol and RPBE are single points on r²SCAN's structures, scaled evenly to each method's own bulk volume. The bicrystal's mesh has 80 k-points, a Gaussian smearing of 0.15 eV is extrapolated to none, and the smooth cutoff's middle is 450 eV in r²SCAN, 450 eV in PBEsol and 450 eV in RPBE. The search for lower electronic states was on for these energies.", "search": "Potentials only proposed the structures. 800 trials, many with annealing, varied the grains' slide and the boundary's number of atoms, in repeats of up to 2 coincidence cells. Most ran on the learned potential NEP89, and the learned potential PET-MAD ranked the best. The first two searches, which were independent, ended on the same energy. r²SCAN relaxed 3 candidates, and this is the lowest that ended soundly, or the simplest within 0.003 J/m² plus 0.7% of it. The cut is the weakest that the potential found among 68 flat and wavy ones, with the two weakest compared in r²SCAN.", "lab_check": "This sort missed its lab check, of clean boundaries in metals. The median of three of our higher-energy boundaries stood for a polycrystal. The energies were measured hot, and ours are at 0 K. Works of separation are unchecked.", "our_tests": "These are of samples from all our crystals. Of 62 boundaries searched again, about three times as long and from other seeds, 4 fell by 3 to 5% in energy and no other by over 1%. In 30, grains 1.7 times as thick changed the energy by 1.3% on average (at most 6.5%), and the excess volume by 0.03 Å (10% of its mean). Relaxing 13 again, with no symmetry and the program's own tolerances and test for saddles, left 12 within 0.5%, while one grain of the other transformed. On six, VASP's r²SCAN was within 3% of our DFT code's in the work of separation, and in the energy within 4%, or 0.003 J/m² for a twin of 0.02.", "doubts": ["Some of these results are doubtful; see the notes after them."], "geometry": {"relation": "The upper grain is the lower one turned by 180° about the boundary's normal.", "disorientation_deg": 71, "lower_grain's_directions": {"x": "[1-210]", "y": "[20-2-3]"}, "r²SCAN_lattice_constants_A": [2.758, 2.758, 4.462], "in_series": ["symmetric tilt about [1-210], at 109° (the tilt angle, which is 0° on (0001))", "twins by 180° about the boundary's normal"]}, "boundary_energy_J_m2": {"r²SCAN": 1.47, "PBEsol": 1.558, "RPBE": 1.402}, "work_of_separation_J_m2": {"r²SCAN": 5.88, "PBEsol": 6.22, "RPBE": 5.15}, "agreement": "The methods agree on the sign of the boundary's energy, and span 11% of r²SCAN's value. The methods agree on the sign of the work of separation, and span 18% of r²SCAN's value.", "r²SCAN_plain_faces": {"about": "r²SCAN relaxed the perfect crystal's slab, 14 Å thick or more and in its smallest repeat, at the flat cut on this plane that the potential found weakest. Where the grains' planes differ, it's the mean of their two slabs. The work to those faces is the work of that cleaving less the boundary's energy.", "work_of_cleaving_the_perfect_crystal_J_m2": 7.23, "work_of_separation_to_those_faces_J_m2": 5.76}, "r²SCAN_form": {"about": "A bond joins atoms within 3.32 Å. An atom is disturbed if its nearest shells, of twelve or more atoms, lie, as a root mean square, over a tenth of the shortest bond from their places in either grain. A hole's radius is the distance from its middle to the nearest nucleus. Counts are for one boundary.", "excess_volume_A3_per_A2": 0.07, "repeat_in_coincidence_cells": 1, "repeat's_area_A2": 45.4, "the_boundary's_plane_is": "no mirror or glide plane", "disturbed_atoms_per_nm2": 50.7, "net_bonds_missing_per_nm2": 4.4, "bonds_cut_in_separation_per_nm2": 48.5, "shortest_distances_A": {"bicrystal": {"Re–Re": 2.51}, "bulk": {"Re–Re": 2.74}}, "roomiest_hole's_radius_A": {"bicrystal": 2.05, "bulk": 1.94}}, "r²SCAN_sites": {"about": "The 12 most disturbed of the boundary's unlike sites, and then the bulk's.", "columns": ["element", "height_over_the_boundary_A", "in_each_repeat", "bonds", "shortest_bond_A", "mean_bond_A", "voronoi_volume_A3", "bader_charge_e"], "rows": [["Re", -0.76, 1, 11, 2.58, 2.74, 15.3, 0.01], ["Re", -1.56, 1, 12, 2.63, 2.78, 15.1, -0.03], ["Re", 0.21, 1, 12, 2.64, 2.75, 14.7, -0.01], ["Re", 1.41, 1, 11, 2.58, 2.72, 14.6, -0.06], ["Re", -0.15, 1, 11, 2.62, 2.71, 14.6, 0.01], ["Re", 2.3, 1, 12, 2.63, 2.74, 14.5, -0.04], ["Re", 2.41, 1, 11, 2.65, 2.78, 15.8, 0.02], ["Re", -3.24, 1, 11, 2.56, 2.69, 14.2, 0.0], ["Re", 0.78, 1, 12, 2.63, 2.77, 15.0, 0.0], ["Re", -2.84, 1, 11, 2.56, 2.68, 14.0, 0.03], ["Re", -0.72, 1, 12, 2.56, 2.75, 14.6, 0.01], ["Re", 2.92, 1, 11, 2.51, 2.68, 14.0, -0.03], ["Re", "bulk", null, 12, 2.74, 2.75, 14.7, 0.0]]}, "r²SCAN_other_forms": [{"repeat_in_coincidence_cells": 1, "boundary_energy_J_m2": 1.526, "excess_volume_A3_per_A2": 0.1}, {"repeat_in_coincidence_cells": 1, "boundary_energy_J_m2": 1.638, "excess_volume_A3_per_A2": 0.12}], "r²SCAN_structure": {"about": "The relaxed bicrystal, in Cartesian Å. One boundary lies at z = 13.68, and the other at about 0.", "cell": [[2.758, 0.0, 0.0], [0.0, 16.446, 0.0], [0.0, 0.0, 27.353]], "atoms": ["Re 0.69 5.02 0.21", "Re 0.69 7.68 0.78", "Re 2.07 12.56 0.86", "Re 0.69 10.28 1.22", "Re 2.07 15.32 1.41", "Re 2.07 3.20 1.99", "Re 2.07 5.97 2.30", "Re 0.69 0.91 2.41", "Re 0.69 13.68 2.92", "Re 2.07 8.75 3.10", "Re 2.07 11.43 3.33", "Re 0.69 4.21 4.08", "Re 2.07 15.56 4.33", "Re 0.69 6.80 4.38", "Re 2.07 1.86 4.52", "Re 0.69 10.27 5.29", "Re 0.69 13.01 5.34", "Re 2.07 5.44 6.19", "Re 2.07 8.19 6.20", "Re 0.69 0.39 6.39", "Re 0.69 3.13 6.53", "Re 2.07 14.54 7.03", "Re 2.07 11.66 7.26", "Re 0.69 6.86 8.09", "Re 0.69 9.49 8.16", "Re 2.07 1.77 8.43", "Re 2.07 4.40 8.62", "Re 0.69 15.87 8.95", "Re 0.69 13.17 9.06", "Re 2.07 10.95 10.00", "Re 2.07 8.20 10.26", "Re 0.69 5.84 10.44", "Re 0.69 3.10 10.63", "Re 2.07 0.78 10.84", "Re 2.07 14.62 10.95", "Re 0.69 12.46 11.78", "Re 0.69 9.78 12.11", "Re 2.07 4.79 12.43", "Re 0.69 7.21 12.67", "Re 0.69 16.18 12.91", "Re 2.07 2.21 12.96", "Re 2.07 14.04 13.53", "Re 2.07 11.42 13.89", "Re 2.07 8.76 14.46", "Re 0.69 3.88 14.54", "Re 2.07 6.17 14.89", "Re 0.69 1.13 15.08", "Re 0.69 13.25 15.67", "Re 0.69 10.47 15.98", "Re 2.07 15.54 16.09", "Re 2.07 2.77 16.59", "Re 0.69 7.70 16.78", "Re 0.69 5.01 17.01", "Re 2.07 12.23 17.75", "Re 0.69 0.88 18.01", "Re 2.07 9.65 18.06", "Re 0.69 14.59 18.20", "Re 2.07 6.17 18.97", "Re 2.07 3.44 19.02", "Re 0.69 11.01 19.87", "Re 0.69 8.26 19.87", "Re 2.07 16.06 20.06", "Re 2.07 13.32 20.21", "Re 0.69 1.90 20.71", "Re 0.69 4.78 20.94", "Re 2.07 9.58 21.77", "Re 2.07 6.96 21.84", "Re 0.69 14.67 22.10", "Re 0.69 12.04 22.30", "Re 2.07 0.58 22.62", "Re 2.07 3.27 22.73", "Re 0.69 5.50 23.68", "Re 0.69 8.24 23.94", "Re 2.07 10.61 24.12", "Re 2.07 13.35 24.31", "Re 0.69 15.66 24.52", "Re 0.69 1.82 24.62", "Re 2.07 3.99 25.46", "Re 2.07 6.67 25.79", "Re 0.69 11.66 26.10", "Re 2.07 9.23 26.35", "Re 2.07 0.27 26.59", "Re 0.69 14.23 26.64", "Re 0.69 2.41 27.21"]}, "notes_on_the_results": {"doubts": ["With all its atoms free, the cleaved cell's thin grains or its second boundary changed, and r²SCAN's work of separation was 5.27 J/m². So the half of it around that boundary was held, which can leave the work a few per cent high.", "On the final mesh the cleaved cell has a force of 0.9 eV/Å left, counting its held atoms.", "The grains are distorted even in their middles (an atom's neighbours lie up to 0.23 Å from their places), so the two boundaries interact. ", "Its other forms may differ from it only in their grains' thickness."]}, "run_times": ["search for the boundary's low forms, on the learned potential NEP89 (in LAMMPS) and the learned potential PET-MAD, 2 runs: 420 to 422 s each on 16 vCPUs (AMD EPYC).", "r²SCAN relaxation of the bulk, in our DFT code (2 atoms): 26 s on 16 vCPUs (AMD EPYC).", "r²SCAN relaxation of one form of the boundary, with single points of it and of the perfect crystal, in our DFT code, 3 runs (82 to 84 atoms): 443 to 531 s each on 16 vCPUs (AMD EPYC, Intel Xeon).", "r²SCAN single points of the bicrystal and the perfect crystal, in our DFT code (84 atoms): 100 s on one H100.", "search for the weakest cut, on the learned potential PET-MAD, 2 runs (84 atoms): 86 to 163 s each on 16 vCPUs (Intel Xeon).", "r²SCAN relaxation and single point of the cleaved cell, in our DFT code, 2 runs (84 atoms): 58 to 71 s each on one H100.", "r²SCAN relaxation and single point of the cleaved cell, in our DFT code, 3 runs (44 to 84 atoms): 895 to 2,349 s each on 16 vCPUs (AMD EPYC, Intel Xeon).", "PBEsol relaxation of the bulk, in our DFT code (2 atoms): 17 s on 16 vCPUs (AMD EPYC).", "PBEsol single points of the bicrystal and the perfect crystal, in our DFT code (84 atoms): 1,789 s on 16 vCPUs (Intel Xeon).", "PBEsol single point of the cleaved cell, in our DFT code (84 atoms): 606 s on 16 vCPUs (Intel Xeon).", "RPBE relaxation of the bulk, in our DFT code (2 atoms): 18 s on 16 vCPUs (AMD EPYC).", "RPBE single points of the bicrystal and the perfect crystal, in our DFT code (84 atoms): 1,319 s on 16 vCPUs (AMD EPYC).", "RPBE single point of the cleaved cell, in our DFT code (84 atoms): 617 s on 16 vCPUs (Intel Xeon).", "r²SCAN single points of the bicrystal and the perfect crystal, in our DFT code, 2 runs (42 to 82 atoms): 2,281 to 6,525 s each on 16 vCPUs (Intel Xeon).", "search for the perfect crystal's weakest flat cut, on the learned potential PET-MAD (44 atoms): 47 s on 8 vCPUs (AMD EPYC)."]}